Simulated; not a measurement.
{"formula": "AuO(OH)", "space_group": "P-1", "property": "refractive index and optical absorption", "method": {"name": "r²SCAN by independent particles, moved to HSE06's gap, without excitons, local fields, phonons or spin–orbit coupling", "program": "dft", "known_error": "In our tests on 54 crystals with direct gaps over 1.2 eV, it missed the refractive index measured below the gap by 3% on average, while Abbe numbers were about a quarter too high, and absorption near the edge was often only half the measured."}, "notes": ["If p, d or f levels of Au form a band edge, spin–orbit coupling mixes them, which can brighten a weak or forbidden transition, though not one that parity forbids, and can shrink the spread between polarisations.", "The onsets share the error of HSE06's gap. In our one test on a compound with trivalent Cu, Ag or Au, the mixed-valent AgO, HSE06's gap was a few tenths of an eV narrower than the measured one, though it often overstates other metals' gaps between d levels.", "Coordinates of k are in the reciprocal axes of the conventional cell."], "caution": "Some of these results are doubtful; see the notes after them.", "values": {"refractive_index_at_long_wavelengths": 2.24, "electronic_permittivity": 5.04, "refractive_index_at_589_nm": 2.36, "refractive_index_at_589_nm_by_polarisation": {"at 12° from b": 2.18, "at 25° from a": 2.33, "at 17° from c": 2.56}, "birefringence_at_long_wavelengths": 0.326, "birefringence_at_589_nm": 0.383, "abbe_number": null, "onset_of_direct_absorption_at_1_per_μm_eV": 2.78, "onset_above_band_gap_eV": 0.42, "onset_of_direct_absorption_at_10_per_μm_eV": 3.68, "direct_absorption_at_589_nm_per_μm": 0, "efficiency_of_an_ideal_solar_cell_0.5_μm_thick_by_direct_absorption_percent": 5.9}, "structure": {"cell": {"a": 4.085, "b": 4.625, "c": 5.393, "alpha": 91.59, "beta": 90.8, "gamma": 113.4}, "sites": [["Au", "1a", 0, 0, 0], ["Au", "1f", 0.5, 0, 0.5], ["O", "2i", 0.0558, 0.7765, 0.297], ["O", "2i", 0.2487, 0.7829, 0.8002], ["H", "2i", 0.0826, 0.5389, 0.7523]], "relaxed_in": "r²SCAN", "starting_structure": "a calculated one from the Materials Project"}, "ground_state": {"method": "r²SCAN", "program": "dft", "energy_above_hull_meV_per_atom": 18, "magnetic_order": "none"}, "notes_on_the_results": {"notes": ["Every transition is moved up by 1.29 eV, which makes the least direct gap 2.76 eV, as in HSE06. The band gap in HSE06 is 2.36 eV, and without phonons nothing is absorbed between the two.", "The transition across r²SCAN's least direct gap, at a point near k = (−0.07, 0.37, 0.23), is weak: its Kane energy 2|p|²/m is 0.14 eV, as a mean over polarisations. No transition at that point up to 3.0 eV higher has a mean Kane energy of 1 eV.", "Some polarisation reaches 1 per μm at 2.76 eV, and at 3.23 eV all of them do, a spread of 0.47 eV. The first polarisation lies at 45° from a and the last at 39° from c, 87° apart.", "Up to 10 eV, the mean ε₂, smoothed by 0.1 eV, has a peak of 8.1 at 5.1 eV.", "The mean index rises by 0.1165 from 656 to 486 nm, for an Abbe number of 11.7, which doesn't count, since with phonons the crystal would absorb some of that light across its indirect gap.", "Sunlight (AM1.5G) offers 8.0 mA/cm² above the band gap of 2.36 eV, of which a film 500 nm thick on a mirror, with no reflection at its front, absorbs 3.1 by direct transitions. With only the radiative loss of a perfect absorber with that gap, a film's efficiency would be 5.9%. With so indirect a gap a real film also absorbs with a phonon's help, as silicon does, and could be far more efficient.", "Spin–orbit coupling, which is left out, widens the band gap by 0.05 eV, but hardly changes the least direct one.", "In hindsight, the test on AgO probably shows no error of HSE06's.", "The remaining notes are on the crystal's structure and ground state.", "Learned potentials relaxed some other structures of this formula and put them higher, and DFT didn't calculate them, so one may still be lower.", "In our tests on compounds of Rh, Ir, Pd, Pt or Au with oxygen or a halogen, so narrow a gap in r²SCAN was typically 45 to 65% narrower than HSE06's, which may itself be too wide."]}, "run_times": {"this_property": ["HSE06 single point with band energies (8 atoms, 180 k-points, bands at 5 k-points): 7 s on 16 vCPUs (AMD EPYC).", "r²SCAN single point with independent-particle optics (8 atoms, 180 k-points, 55 bands, k·p interpolation between the k-points): 46 s on 4 vCPUs (Intel Xeon).", "r²SCAN single point with independent-particle optics (8 atoms, 180 k-points, 1 k-point for the optics, 11 empty bands): 22 s on 4 vCPUs (Intel Xeon).", "Together these used 6.4 vCPU-minutes."]}}